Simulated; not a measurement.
{"formula": "La2Au4ZnSn", "space_group": "P-3m1", "property": "band gap", "method": {"name": "HSE06, without phonons or spin–orbit coupling", "program": "dft", "known_error": "In our tests HSE06 closed several narrow gaps, of up to 0.3 eV, and an optical one of 0.75 eV. A zero can also be false where the real crystal has a lower symmetry."}, "values": {"band_gap_eV": 0.0, "band_gap_with_spin_orbit_eV": null}, "structure": {"cell": {"a": 4.721, "c": 9.622}, "sites": [["La", "2d", "1/3", "2/3", 0.2493], ["Au", "2d", "1/3", "2/3", 0.6069], ["Au", "2d", "1/3", "2/3", 0.9275], ["Zn", "1a", 0, 0, 0], ["Sn", "1b", 0, 0, 0.5]], "relaxed_in": "r²SCAN", "starting_structure": "a calculated one from the Open Quantum Materials Database"}, "ground_state": {"method": "r²SCAN", "program": "dft", "energy_above_hull_meV_per_atom": 59, "band_gap_eV": 0.0, "band_gap_with_spin_orbit_eV": 0.0, "magnetic_order": "none"}, "notes_on_the_results": {"notes": ["HSE06 with spin–orbit coupling wasn't run, since so plain a metal would have no gap with it either."]}, "run_times": {"this_property": ["HSE06 single point with band energies (8 atoms, 108 k-points, bands at 6 k-points): 40 s on 16 vCPUs (AMD EPYC)."]}}